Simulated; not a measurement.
{"formula": "Sc2RhPd", "space_group": "P4/mmm", "property": "orbital make-up of the electronic states", "method": {"name": "r²SCAN, with Löwdin's projections of the states", "program": "our DFT code", "known_error": "In our tests on 61 crystals, our DFT code and VASP agreed within 0.05 eV on a centre and 1 point on a share nine times in ten, but another choice of orbitals often changes a share by 10 to 60% of itself, and typically moves a centre by 0.1 eV, or by 0.3 for an early metal's d and 0.7 for a metal's p."}, "notes": ["Our DFT code projects the states on free atoms' orbitals, made orthogonal by Löwdin's method, and our own script averages over energy, so counts and shares are approximate.", "A shell's centre is the mean energy of the middle 80% of its filled states, over all its element's atoms, and its marks are the means around their 10% and 90% points. Its count includes its share of the bonds, so a formally empty shell has one too.", "Energies are from the Fermi level, and states are counted down to −12 eV, or −17 for Sc 3d. A shell may have gaps between its marks, so its centre is a mean and needn't be a level. Weight in a distant band can pull a mark far out, and the centre too.", "Densities of states are of both spins, and are converged to about 5%, except beside narrow peaks and in dips. Those at the Fermi level are averaged over about 0.1 eV, so beside a steep edge they take in its tail.", "The rest of the states lies in shells that aren't named, such as most elements' outer s, or in no orbital, as between the atoms. Most metals' empty p shells aren't projected on, so their neighbours' counts and shares take in part of that weight.", "The d shell of Sc is wide enough to take in part of the neighbours' states, so its weight in the filled states and at the Fermi level can be too high."], "caution": "The crystal's structure or ground state is in some doubt; see the notes after the results.", "structure": {"cell": {"a": 3.212, "c": 6.671}, "sites": [["Sc", "2g", 0, 0, 0.2433], ["Rh", "1c", 0.5, 0.5, 0], ["Pd", "1d", 0.5, 0.5, 0.5]], "relaxed_in": "r²SCAN", "starting_structure": "a calculated one from the Alexandria database"}, "values": {"filled_shells": {"Sc 3d": {"electrons_per_atom": 1.8, "centre_eV": -2.69, "lower_mark_eV": -4.5, "upper_mark_eV": -0.5}, "Rh 4d": {"electrons_per_atom": 8.4, "centre_eV": -3.04, "lower_mark_eV": -4.2, "upper_mark_eV": -2.0}, "Pd 4d": {"electrons_per_atom": 9.3, "centre_eV": -3.75, "lower_mark_eV": -4.6, "upper_mark_eV": -2.5}}, "states_at_the_fermi_level_per_eV_per_atom": 0.52, "mean_states_per_eV_per_atom_in_ranges_from_the_fermi_level": {"−1.5 to 0 eV": 0.39, "−0.3 to 0 eV": 0.45, "0 to 0.3 eV": 0.67, "0 to 1.5 eV": 1.04}, "shares_at_the_fermi_level_percent": {"Sc 3d": 45, "Rh 4d": 19, "Pd 4d": 9, "the rest": 27}, "states_at_the_fermi_level_per_eV_per_atom_of_its_element": {"Sc 3d": 0.47, "Rh 4d": 0.4, "Pd 4d": 0.18}}, "ground_state": {"method": "r²SCAN", "program": "our DFT code", "energy_above_hull_meV_per_atom": 6, "magnetic_order": "none"}, "notes_on_the_results": {"notes": ["Within 1.5 eV of the Fermi level the density of states, per eV and atom and averaged over about 0.1 eV, is highest (1.56) at the upper end of that range. Within 1.5 eV of the Fermi level it is lowest (0.35) at −1.40 eV.", "The remaining notes are on the crystal's structure and ground state.", "Learned potentials relaxed some other structures of this formula and put them higher, and DFT didn't calculate them, so one may still be lower."]}, "run_times": {"this_property": ["Our DFT code, r²SCAN single point with density of states (4 atoms, 726 k-points, 4,000-point k-mesh for the density of states): 22 s on 4 vCPUs (AMD EPYC)."]}}